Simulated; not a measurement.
{"title": "On GaF₃(01-12) at its fivefold site, one Ga atom takes 1 tfac in exchange for the surface's halide", "sort": "ligand exchange", "process": "A model of a step in thermal atomic layer etching. Materials and reagents are varied systematically, so this pair needn't be a known or workable etch.", "surface": "GaF₃(01-12) at its fivefold site. The reacting atom is one of the top Ga atoms, chosen for its low coordination. It starts with 5 F as neighbours, of which no F is terminal.", "notation": "Each energy is that of its equation's right side less the left, so it's negative where energy is released. What isn't in square brackets is a gas. tfac is trifluoroacetylacetonate.", "series": [{"series": "On fluorides and fluorinated surfaces, a metal atom takes 1 tfac in exchange for the surface's halide", "what_changes": "the surface", "here": "GaF₃(01-12) at its fivefold site"}, {"series": "On GaF₃(01-12) at its fivefold site, one Ga atom takes 1 of an anionic ligand in exchange for the surface's halide", "what_changes": "the ligand", "here": "tfac"}, {"series": "On GaF₃(01-12) at its fivefold site, one Ga atom takes one tfac after another", "what_changes": "their number", "here": 1}], "method": {"slab": "The slab was cut from the crystal, at r²SCAN+rVV10's lattice, as a stoichiometric and nonpolar one whose ending the learned potential PET-MAD chose. Both its sides were relaxed in r²SCAN+rVV10 before its lowest atoms were held. For this record DFT relaxed all but the 56 held atoms of the slab's 192 (Ga₄₈F₁₄₄), in a periodic cell of 14.21 by 14.21 Å at 86° (2.01 nm²) that is 30 Å high.", "dft": "Plane-wave PAW DFT in our DFT code, with a cutoff of 570 eV (around which the plane waves fade out), the Γ point alone, Gaussian smearing of 0.02 eV and a dipole correction. Each gas is one molecule in a box, at the same cutoff. Structures were converged on r²SCAN+rVV10's own forces, to 0.03 eV/Å unless a doubt says otherwise, by our optimiser, in which a learned potential only chooses the next point. Each energy is then a single point with a search for lower electronic states, magnetic ones included. The values in HSE06-D3(BJ), rev-vdW-DF2, RPBE and ωB97M-V are such single points on r²SCAN+rVV10's structures, and not those methods' own minima or saddles. RPBE has no dispersion term, so can put a state that dispersion binds, as it does a large adsorbed molecule, far too high.", "search": "Each changed surface was searched with the potential PET-MAD-S 1.6, learned from r²SCAN without spin, with D3(BJ) added, in 144 to 480 relaxations from random starts, short hot dynamics, ligands placed anew and hops of anions. Only forms in which every ligand is whole and bonded to the reacting atom, and no other metal atom has moved by over 1.6 Å, were counted. Those counts include a deeper search, from new starts and with more moves of anions, for the surface without its Ga atom and 3 F. The vacancy was also searched without the limit on moves. More starts were then made from these states' forms and their relatives' (with other ligands, or more or fewer, on this slab or a like one), and most were first relaxed and ranked with a second learned potential. Such a start led DFT to the given form of [the surface without its Ga atom and 3 F, with its other metal atoms free to change sites]. This record's counts and times leave out that ranking, and the starts that weren't kept. Molecules' shapes and spins were searched with the learned potential OrbMol-v2. DFT relaxed the lowest one or few of each, and its own lowest is given. A lower form may exist.", "crystal": "The bulk crystal is GaF₃ in the space group R-3c, relaxed in r²SCAN+rVV10, with a 5×5×5 mesh of k-points."}, "known_errors": ["This sort missed our check against the temperatures at which chlorosilanes and TiCl₄ begin to etch fluoride powders, which tests only an order. Over 17 cases, the energy of an atom's whole removal from one flat face in r²SCAN+rVV10 put 28 of 38 like pairs (74%) in the measured order, where the mark was 75% and chance gives 50%. Those cases rest on seven slabs, and no other ligand or sort of surface was tested.", "A search with twice the effort and another seed led DFT to a form of one of the changed surfaces over 0.1 eV lower in 11 of 46 repeated cases (by up to 1.33 eV). Those repeats were made without any deeper search. On halides, slabs with 1.5 to 2.1 times the atoms changed 12 cases' energies by 0.076 eV on average (2.1% of their mean size), and by at most 0.22. VASP, on the same structures and where it found the same total moments, changed 26 cases' energies by 0.035 eV on average (1.3% of their mean size), and by at most 0.18. A finer k-mesh changed 24 cases' energies by 0.007 eV on average (0.2% of their mean size), and by at most 0.08.", "With two or more ligands on the atom, one search alone can miss a far lower form. ", "Molecules and crystals passed our check of the changes between like cases, against measured or tabulated enthalpies, which include the vibrations that these energies lack. r²SCAN+rVV10's mean errors, with their shares of the enthalpies' mean size, were 0.17 eV (5%) for 19 sublimations of halides, 0.10 eV (9%) for 13 gaseous dimers and adducts, 0.31 eV (33%) for 9 gas reactions that each exchange two to four F for Cl (half of it from InF₃ alone) and 0.33 eV (35%) for 4 reactions that form gaseous acetylacetonates. In the first two groups its values mostly lie above the enthalpies. On r²SCAN+rVV10's structures the four shares were 4, 8, 50 and 52% in HSE06-D3(BJ); 11, 10, 39 and 46% in rev-vdW-DF2; 43, 42, 41 and 53% in RPBE; 4, 5, 35 and 24% in ωB97M-V.", "Energies are electronic ones, extrapolated to no smearing, with no zero-point, thermal or entropy terms and no spin–orbit coupling. They hold for this slab and coverage, and the slab's size wasn't varied for this case.", "These are differences between minima. No barrier was calculated, nor any decomposition of the ligands, and each gas is the one written molecule, though some would condense or form larger ones."], "values": [{"quantity": "energy to take up the last ligand from its acid", "definition": "[the starting surface] + Htfac → [the surface with 1 tfac on its Ga atom and 1 F fewer] + HF", "eV": {"r²SCAN+rVV10": -1.23, "HSE06-D3(BJ)": -0.96, "rev-vdW-DF2": -0.81, "RPBE": 0.42, "ωB97M-V": -1.26}, "agreement": "The 4 methods with dispersion agree on the sign, and span 0.45 eV, or 37% of r²SCAN+rVV10's value. RPBE, without dispersion, has the opposite sign to r²SCAN+rVV10."}, {"quantity": "energy for the atom to leave with its ligands", "definition": "[the surface with 1 tfac on its Ga atom and 1 F fewer] → [the surface without its Ga atom and 3 F] + GaF₂(tfac)", "eV": {"r²SCAN+rVV10": 5.06, "HSE06-D3(BJ)": 4.28, "rev-vdW-DF2": 3.79, "RPBE": 1.29, "ωB97M-V": 4.85}, "agreement": "The 4 methods with dispersion agree on the sign, and span 1.27 eV, or 25% of r²SCAN+rVV10's value. RPBE, without dispersion, has the same sign as r²SCAN+rVV10."}, {"quantity": "energy for the atom to leave as its plain halide", "definition": "[the starting surface] → [the surface without its Ga atom and 3 F] + GaF₃", "eV": {"r²SCAN+rVV10": 4.76, "HSE06-D3(BJ)": 4.23, "rev-vdW-DF2": 3.73, "RPBE": 2.28, "ωB97M-V": 4.55}, "agreement": "The 4 methods with dispersion agree on the sign, and span 1.03 eV, or 22% of r²SCAN+rVV10's value. RPBE, without dispersion, has the same sign as r²SCAN+rVV10."}, {"quantity": "energy of the whole removal from this site", "definition": "[the starting surface] + Htfac → [the surface without its Ga atom and 3 F] + GaF₂(tfac) + HF", "eV": {"r²SCAN+rVV10": 3.82, "HSE06-D3(BJ)": 3.32, "rev-vdW-DF2": 2.98, "RPBE": 1.71, "ωB97M-V": 3.59}, "agreement": "The 4 methods with dispersion agree on the sign, and span 0.84 eV, or 22% of r²SCAN+rVV10's value. RPBE, without dispersion, has the same sign as r²SCAN+rVV10."}, {"quantity": "energy of the vacancy's healing", "definition": "[the surface without its Ga atom and 3 F] → [the surface without its Ga atom and 3 F, with its other metal atoms free to change sites]", "eV": {"r²SCAN+rVV10": -1.06, "HSE06-D3(BJ)": -1.05, "rev-vdW-DF2": -1.06, "RPBE": -1.36, "ωB97M-V": -1.1}, "agreement": "The 4 methods with dispersion agree on the sign, and span 0.05 eV, or 5% of r²SCAN+rVV10's value. RPBE, without dispersion, has the same sign as r²SCAN+rVV10."}, {"quantity": "energy of the whole removal from the bulk crystal", "definition": "[one Ga atom's share of the bulk crystal] + Htfac → GaF₂(tfac) + HF", "eV": {"r²SCAN+rVV10": 1.99, "HSE06-D3(BJ)": 1.62, "rev-vdW-DF2": 1.46, "RPBE": 0.57, "ωB97M-V": 1.8}, "agreement": "The 4 methods with dispersion agree on the sign, and span 0.53 eV, or 27% of r²SCAN+rVV10's value. RPBE, without dispersion, has the same sign as r²SCAN+rVV10."}], "notes": ["The energies of leaving and removal are to the vacancy at the atom's own site. Adding the energy of healing gives them once its neighbours have moved."], "states": {"about": "All of these are r²SCAN+rVV10's, unless a key names another method. An atom's number is its place in the cell, and a bonded neighbour is any atom within about 1.3 times the sum of the covalent radii. A slab's gap and edges are those of the whole thin slab at its k-points, surface states and underside included, so they aren't the material's own. Where a molecule has no bound empty level, its LUMO is a state of its box. The dipole is the whole cell's, and is positive where its positive end is on top. Numbers differ from state to state. Positions are those of the reacting atom, its ligands and their bonded neighbours, or of the atoms around a vacancy, with the vacuum along +z.", "each": [{"state": "the starting surface", "formula": "Ga₄₈F₁₄₄", "bonded_neighbours_Å": {"Ga44": "F173 1.83, F96 1.84, F172 1.84, F171 1.85, F175 1.85"}, "bonds_that_tie_it_to_the_surface_Å": {"Ga44": [1.83, 1.84, 1.84, 1.85, 1.85]}, "bader_charges_e": {"Ga44": 2.23}, "gap_eV": {"r²SCAN+rVV10": 4.49, "HSE06-D3(BJ)": 6.03}, "band_edges_from_the_vacuum_eV": {"r²SCAN+rVV10": {"highest_filled": -10.25, "lowest_empty": -5.76}, "HSE06-D3(BJ)": {"highest_filled": -11.43, "lowest_empty": -5.4}}, "dipole_e_Å": 0.0, "positions_Å": "Ga44 1.17 7.77 14.68; F96 -0.48 7.32 15.37; F171 2.97 8.10 14.45; F172 1.01 9.45 15.44; F173 0.60 8.18 12.99; F175 1.55 5.98 14.48"}, {"state": "the surface with 1 tfac on its Ga atom and 1 F fewer", "formula": "Ga₄₈C₅H₄O₂F₁₄₆", "other_starts_relaxed_by_dft_lie_higher_by_eV": [0.25, 0.27, 0.53], "bonded_neighbours_Å": {"Ga44": "F171 1.87, F96 1.88, F172 1.89, F175 1.91, F173 1.91, O201 1.89"}, "bonds_that_tie_it_to_the_surface_Å": {"Ga44": [1.87, 1.88, 1.89, 1.91, 1.91]}, "ligands'_bonds_to_metal_atoms_Å": ["tfac: O192–Ga45 1.85, F196–Ga16 2.21, O201–Ga44 1.89"], "rise_from_its_starting_place_Å": 0.19, "bader_charges_e": {"Ga44": 2.23, "O192": -1.25, "O201": -1.24, "sum over the ligands": -0.61}, "gap_eV": {"r²SCAN+rVV10": 3.03, "HSE06-D3(BJ)": 3.95}, "band_edges_from_the_vacuum_eV": {"r²SCAN+rVV10": {"highest_filled": -7.79, "lowest_empty": -4.76}, "HSE06-D3(BJ)": {"highest_filled": -8.33, "lowest_empty": -4.38}}, "dipole_e_Å": 1.12, "positions_Å": "Ga16 -2.60 4.22 14.76; Ga44 1.27 7.69 14.87; Ga45 0.99 4.21 14.98; F96 -0.53 7.25 15.22; F171 3.03 8.12 14.40; F172 0.92 9.50 15.31; F173 0.72 8.09 13.09; F175 1.58 5.88 14.35; O192 0.71 4.77 16.72; C193 -0.14 5.34 17.48; C194 -1.32 4.46 17.90; F195 -2.34 5.12 18.40; F196 -1.81 3.77 16.77; F197 -0.95 3.51 18.74; C198 -0.02 6.58 18.06; C199 1.02 7.50 17.72; C200 1.30 8.67 18.58; O201 1.73 7.36 16.68; H202 -0.73 6.87 18.81; H203 2.38 8.78 18.67; H204 0.95 9.57 18.06; H205 0.83 8.61 19.56"}, {"state": "Htfac", "formula": "C₅H₅O₂F₃", "bonded_neighbours_Å": {"H1": "O11 1.02"}, "bader_charges_e": {"H1": 0.65, "O11": -1.19}}, {"state": "HF", "formula": "HF", "bonded_neighbours_Å": {"H1": "F2 0.92"}, "bader_charges_e": {"H1": 0.72, "F2": -0.72}}, {"state": "the surface without its Ga atom and 3 F", "formula": "Ga₄₇F₁₄₁", "other_starts_relaxed_by_dft_lie_higher_by_eV": [0.08, 0.1, 0.12, 0.19], "bonded_neighbours_Å": {"F170": "Ga40 1.77", "F172": "Ga44 1.72", "F95": "Ga15 1.73", "Ga47": "F180 1.72, F158 1.84, F173 1.89, F166 1.92, F76 1.93", "Ga44": "F172 1.72, F168 1.85, F169 1.89, F98 1.91, F171 1.92", "Ga45": "F179 1.72, F140 1.83, F127 1.86, F148 1.94, F167 1.97", "Ga31": "F174 1.86, F138 1.87, F141 1.90, F139 1.91, F137 1.92, F140 1.94"}, "gap_eV": {"r²SCAN+rVV10": 4.33, "HSE06-D3(BJ)": 5.87}, "dipole_e_Å": 0.64, "positions_Å": "Ga31 8.52 7.81 14.83; Ga44 1.09 4.17 14.93; Ga45 5.00 7.67 15.12; Ga47 1.45 11.27 14.92; F95 12.64 7.85 16.36; F170 0.66 8.26 12.97; F172 1.39 5.84 15.25"}, {"state": "GaF₂(tfac)", "formula": "GaC₅H₄O₂F₅", "bonded_neighbours_Å": {"Ga1": "F3 1.73, F2 1.73, O13 1.89, O4 1.89"}, "bader_charges_e": {"Ga1": 2.08, "F2": -0.73, "F3": -0.73, "O4": -1.2, "O13": -1.22}, "homo_lumo_gap_eV": {"r²SCAN+rVV10": 3.72, "HSE06-D3(BJ)": 4.57}, "positions_Å": "Ga1 9.12 8.03 7.54; F2 8.11 6.66 7.21; F3 9.86 8.88 6.22; O4 8.20 9.25 8.65; C5 8.57 9.47 9.85; C6 7.66 10.49 10.55; F7 8.04 10.71 11.82; F8 6.40 10.04 10.56; F9 7.69 11.65 9.89; C10 9.63 8.91 10.54; C11 10.53 7.98 9.98; C12 11.66 7.44 10.78; O13 10.45 7.53 8.78; H14 9.79 9.22 11.56; H15 11.64 7.80 11.81; H16 12.60 7.73 10.31; H17 11.62 6.35 10.77"}, {"state": "GaF₃", "formula": "GaF₃", "bonded_neighbours_Å": {"Ga1": "F4 1.72, F2 1.72, F3 1.72"}, "bader_charges_e": {"Ga1": 2.07, "F4": -0.69}}, {"state": "the surface without its Ga atom and 3 F, with its other metal atoms free to change sites", "formula": "Ga₄₇F₁₄₁", "other_starts_relaxed_by_dft_lie_higher_by_eV": [0.74, 0.94, 0.95, 1.15, 1.26], "bonded_neighbours_Å": {"F172": "Ga45 1.95, Ga44 1.96", "Ga45": "F95 1.85, F170 1.86, F169 1.90, F172 1.95, F97 1.98, F96 1.99", "F169": "Ga45 1.90, Ga47 1.97", "F170": "Ga45 1.86, Ga40 1.89", "F95": "Ga45 1.85, Ga15 1.92", "Ga15": "F174 1.71, F179 1.89, F99 1.90, F177 1.91, F95 1.92", "Ga31": "F139 1.72, F138 1.84, F137 1.90, F166 1.91, F127 2.01", "Ga16": "F102 1.85, F101 1.87, F100 1.89, F177 1.90, F99 1.91, F98 1.93"}, "gap_eV": {"r²SCAN+rVV10": 4.44, "HSE06-D3(BJ)": 5.98}, "dipole_e_Å": 0.3}]}, "run_times": ["r²SCAN+rVV10 relaxation in our DFT code, with the learned potential PET-MAD choosing the steps, 16 runs (188 to 205 atoms): 59 to 570 s each on 16 vCPUs (AMD EPYC, AMD EPYC 9755, Intel Xeon).", "r²SCAN+rVV10 single point in our DFT code, with a search for lower electronic states, 16 runs (188 to 205 atoms): 98 to 332 s each on 16 vCPUs (AMD EPYC, AMD EPYC 9755, Intel Xeon 6975P-C).", "search for low forms with the learned potential PET-MAD and D3(BJ), 5 runs (188 to 205 atoms): 2,524 to 4,671 s each on 16 vCPUs (AMD EPYC, Intel Xeon).", "search for low forms with the learned potential PET-MAD and D3(BJ) (192 atoms): 2,441 s on 32 vCPUs (Intel Xeon).", "rev-vdW-DF2 single point in our DFT code, with a search for lower electronic states, 4 runs (188 to 205 atoms): 71 to 220 s each on 16 vCPUs (AMD EPYC, AMD EPYC 9755, Intel Xeon 6975P-C).", "RPBE single point in our DFT code, with a search for lower electronic states, 4 runs (188 to 205 atoms): 50 to 176 s each on 16 vCPUs (AMD EPYC, AMD EPYC 9755, Intel Xeon 6975P-C).", "HSE06-D3(BJ) single point in our DFT code, with a search for lower electronic states, 2 runs (188 to 192 atoms): 20 to 21 s each on one H200.", "ωB97M-V single point in our DFT code, with a search for lower electronic states (192 atoms): 58 s on one H200.", "HSE06-D3(BJ) single point in our DFT code, with a search for lower electronic states (205 atoms): 1,119 s on 16 vCPUs (Intel Xeon 6975P-C).", "a run of our DFT code that needed more memory (205 atoms): 876 s on 16 vCPUs (Intel Xeon 6975P-C).", "ωB97M-V single point in our DFT code, with a search for lower electronic states, 3 runs (188 to 205 atoms): 59 to 74 s each on one H100.", "search for a molecule's low forms with the learned potential OrbMol-v2, 4 runs (2 to 17 atoms): 16 to 116 s each on 8 vCPUs (AMD EPYC).", "r²SCAN+rVV10 relaxation of a molecule in our DFT code, with the learned potential OrbMol-v2 choosing the steps, 4 runs (2 to 17 atoms): 12 to 47 s each on 16 vCPUs (AMD EPYC).", "r²SCAN+rVV10 single point of a molecule in our DFT code, with a search for lower electronic states, 2 runs (15 to 17 atoms): 43 to 129 s each on 16 vCPUs (AMD EPYC, Intel Xeon).", "rev-vdW-DF2 single point of a molecule in our DFT code, with a search for lower electronic states, 2 runs (15 to 17 atoms): 20 to 87 s each on 16 vCPUs (AMD EPYC, Intel Xeon).", "RPBE single point of a molecule in our DFT code, with a search for lower electronic states, 2 runs (15 to 17 atoms): 10 to 45 s each on 16 vCPUs (AMD EPYC, Intel Xeon).", "HSE06-D3(BJ) single point of a molecule in our DFT code, with a search for lower electronic states (15 atoms): 19 s on one H200.", "ωB97M-V single point of a molecule in our DFT code, with a search for lower electronic states (15 atoms): 22 s on one H200.", "r²SCAN+rVV10 single point of a molecule in our DFT code, with a search for lower electronic states, 2 runs (2 to 4 atoms): 29 to 32 s each on 8 vCPUs (AMD EPYC).", "rev-vdW-DF2 single point of a molecule in our DFT code, with a search for lower electronic states, 2 runs (2 to 4 atoms): 18 to 20 s each on 8 vCPUs (AMD EPYC).", "RPBE single point of a molecule in our DFT code, with a search for lower electronic states, 2 runs (2 to 4 atoms): 9 to 10 s each on 8 vCPUs (AMD EPYC).", "HSE06-D3(BJ) single point of a molecule in our DFT code, with a search for lower electronic states, 2 runs (2 to 4 atoms): 19 to 23 s each on 8 vCPUs (AMD EPYC).", "ωB97M-V single point of a molecule in our DFT code, with a search for lower electronic states, 2 runs (2 to 4 atoms): 61 to 66 s each on 8 vCPUs (AMD EPYC).", "HSE06-D3(BJ) single point of a molecule in our DFT code, with a search for lower electronic states (17 atoms): 16 s on one H100.", "ωB97M-V single point of a molecule in our DFT code, with a search for lower electronic states (17 atoms): 27 s on one H100.", "HSE06-D3(BJ) single point in our DFT code, with a search for lower electronic states (188 atoms): 21 s on one H100.", "r²SCAN+rVV10 single point of the bulk crystal in our DFT code, with a search for lower electronic states (8 atoms): 5 s on 16 vCPUs (AMD EPYC).", "rev-vdW-DF2 single point of the bulk crystal in our DFT code, with a search for lower electronic states (8 atoms): 5 s on 16 vCPUs (AMD EPYC).", "RPBE single point of the bulk crystal in our DFT code, with a search for lower electronic states (8 atoms): 4 s on 16 vCPUs (AMD EPYC).", "HSE06-D3(BJ) single point of the bulk crystal in our DFT code, with a search for lower electronic states (8 atoms): 56 s on 16 vCPUs (AMD EPYC).", "ωB97M-V single point of the bulk crystal in our DFT code, with a search for lower electronic states (8 atoms): 18 s on one H200."]}